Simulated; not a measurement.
{"formula": "BiGaAsO6", "space_group": "P-31c", "property": "relaxed structure and formation energy", "method": {"name": "r²SCAN", "program": "dft", "known_error": "On oxides and halides in our tests, it missed measured formation enthalpies by 0.07 eV per atom and volumes by 1% on average. Its competing phases and elements may have used any of our builds. Put on one zero, their energies agreed within 0.13 meV per atom in nine of ten, but about one magnetic run in fifty ended in another state."}, "notes": ["A learned potential took the relaxation's first steps, and DFT finished it. No distortion of lower symmetry was looked for, except any that an order of spins or orbitals brings, so the crystal may be unstable against one.", "The values with spin–orbit coupling rest on a further run, with no atom moved. All the others leave it out. In our tests on four compounds of Pb, formation energies lay 0.12 eV per atom below measured enthalpies on average without the coupling, and 0.03 below with it.", "The hull is built from a list of measured and predicted phases of these elements, in the same method. Most of those were relaxed by a learned potential and then loosely by DFT, which in a few left the potential's cell as it was.", "Without spin–orbit coupling, which lowers free atoms of Tl, Pb, Bi and Po, the cohesive energy is too high.", "The states at the Fermi level are averaged over about 0.1 eV.", "Our list of phases has no other structure of this formula, so none was compared."], "caution": "Some of these results are doubtful; see the notes after them.", "structure": {"cell": {"a": 5.019, "c": 9.413}, "sites": [["Bi", "2b", 0, 0, 0], ["Ga", "2c", "1/3", "2/3", 0.25], ["As", "2d", "2/3", "1/3", 0.25], ["O", "12i", 0.0184, 0.3771, 0.641]], "relaxed_in": "r²SCAN", "before_relaxation": {"source": "a calculated one from the Alexandria database", "space_group": "P-31c", "cell": {"a": 5.099, "c": 9.535}, "sites": [["Bi", "2b", 0, 0, 0], ["Ga", "2c", "1/3", "2/3", 0.25], ["As", "2d", "2/3", "1/3", 0.25], ["O", "12i", 0.0175, 0.378, 0.6404]]}}, "values": {"formation_energy_eV_per_atom": -1.444, "energy_above_hull_meV_per_atom": 91, "cohesive_energy_eV_per_atom": 4.23, "band_gap_eV": 0.0, "states_at_fermi_level_per_eV_per_atom": 0.22, "unenhanced_sommerfeld_coefficient_mJ_per_K2_per_mol_of_atoms": 0.52, "density_g_per_cm3": 7.27, "volume_Å3_per_atom": 11.41, "magnetic_order": "none", "formation_energy_with_spin_orbit_eV_per_atom": -1.385, "band_gap_with_spin_orbit_eV": 0.0, "states_at_fermi_level_with_spin_orbit_per_eV_per_atom": 0.22, "dimensions_of_bonding": 3, "is_polar": false, "nearest_neighbours_Å": {"As–O": 1.83, "Ga–O": 1.96, "Bi–O": 2.28}, "neighbours": {"Bi": "6 O at 2.28 Å [BiO₆ octahedron]", "Ga": "6 O at 1.96 Å [GaO₆ octahedron, angles 77 to 95°]", "As": "6 O at 1.83 Å [AsO₆ octahedron, angles 84 to 93°]", "O": "1 As at 1.83 Å, 1 Ga at 1.96 Å (As–O–Ga 100°) and 1 Bi at 2.28 Å"}, "shortest_distances_of_other_pairs_Å": {"Bi–Ga": 3.73}, "lowest_mixture_of_other_formulas": [{"formula": "BiAsO4", "space_group": "I4_1/a", "share_of_atoms": 0.667, "formation_energy_eV_per_atom": -1.43, "structure_is_from": "the Materials Project"}, {"formula": "Ga2O3", "space_group": "C2/m", "share_of_atoms": 0.278, "formation_energy_eV_per_atom": -2.087, "structure_is_from": "the Materials Project"}, {"formula": "O2", "space_group": "C2/m", "share_of_atoms": 0.056, "formation_energy_eV_per_atom": -0.028, "structure_is_from": "the Materials Project"}], "energy_above_that_mixture_meV_per_atom": 91}, "notes_on_the_results": {"notes": ["Through its 6 O, Bi shares corners with 6 Ga and 6 As. Through its 6 O, Ga shares edges with 3 As, and corners with 6 Bi. Through its 6 O, As shares edges with 3 Ga, and corners with 6 Bi.", "The formation energy is relative to rhombohedral Bi, α-Ga, black As (not its usual form) and O₂ molecules.", "No moments survive from a start with parallel spins.", "It has no gap, as the valence and conduction bands overlap, by at least 0.51 eV.", "With spin–orbit coupling it has no gap, as the valence and conduction bands overlap by at least 0.52 eV. Without it there is none, as they overlap by at least 0.51 eV. The two overlaps come from different k-points, so a change in them needn't all be the coupling's.", "By the formula's charges, its Bi has a partly filled s shell, so in the real crystal those ions may split into two valences and open a gap. In our tests BaBiO₃, SrBiO₃ and BiO₂ were metals with one Bi site, but had gaps in lower forms with two."]}, "run_times": {"relaxation_and_ground_state": ["The learned potential PET-MAD, first guess at the structure, which DFT may not use (18 atoms): 13 s on 4 vCPUs (AMD EPYC).", "r²SCAN single point, 3 runs (18 atoms): from 8 s (108 k-points, light settings) to 13 s (48 k-points, spin-polarised) on 4 vCPUs (AMD EPYC), summing to 32 s.", "r²SCAN single point (18 atoms, 600 k-points): 12 s on 16 vCPUs (AMD EPYC).", "r²SCAN relaxation, 2 runs (18 atoms): 6 s (108 k-points, 5 steps) and 7 s (256 k-points, 2 steps) on 16 vCPUs (AMD EPYC).", "r²SCAN single point with band energies, 4 runs (18 atoms, 320 k-points): from 8 s (bands at 42 k-points) to 19 s (bands at 441 k-points) on 16 vCPUs (AMD EPYC), summing to 51 s.", "r²SCAN single point with density of states (18 atoms, 108 k-points, 864-point k-mesh for the density of states): 7 s on 16 vCPUs (AMD EPYC).", "r²SCAN+SOC single point with density of states (18 atoms, 108 k-points, 864-point k-mesh for the density of states): 27 s on 16 vCPUs (AMD EPYC).", "r²SCAN+SOC single point with band energies (18 atoms, 108 k-points, bands at 10 k-points): 12 s on 16 vCPUs (AMD EPYC).", "Together these used 36 vCPU-minutes."]}}